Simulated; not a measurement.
{"formula": "C6H4Br2S3", "space_group": "P2_1/c", "property": "electric field gradients and quadrupole couplings", "method": {"name": "r²SCAN+rVV10", "program": "dft", "known_error": "In our tests on 74 crystals, 83 quadrupole couplings of various elements lay typically 10% from the measured ones, and within 25% four times in five, though small ones can be far off."}, "notes": ["The gradients are for atoms at rest. Vzz is the tensor's principal value of largest size. A coupling is the size of eQVzz/h, for the isotope's tabulated quadrupole moment Q (Stone, IAEA, INDC(NDS)-0833, 2021). A site's number counts its element's sites in the structure's order.", "Our tests had no ²H. Where water or a CH₃, NH₃ or NH₄ group turns, a measured coupling is an average, and can be far smaller.", "The remaining notes are on the crystal's structure and ground state.", "In a crystal of molecules, the gap in r²SCAN+rVV10 was typically 35 to 45% narrower than by G₀W₀ in our tests."], "structure": {"cell": {"a": 13.021, "b": 5.078, "c": 16.497, "beta": 123.68}, "sites": [["C", "4e", 0.0186, 0.2493, 0.1378], ["C", "4e", 0.0991, 0.2431, 0.0982], ["C", "4e", 0.2174, 0.0635, 0.31], ["C", "4e", 0.256, 0.5766, 0.7557], ["C", "4e", 0.2856, 0.5104, 0.9063], ["C", "4e", 0.35, 0.7496, 0.8139], ["H", "4e", 0.0362, 0.5698, 0.3797], ["H", "4e", 0.0444, 0.5829, 0.8929], ["H", "4e", 0.0412, 0.2635, 0.5185], ["H", "4e", 0.1572, 0.0819, 0.6203], ["S", "4e", 0.1052, 0.1904, 0.7675], ["S", "4e", 0.194, 0.5496, 0.6309], ["S", "4e", 0.393, 0.7515, 0.4326], ["Br", "4e", 0.2808, 0.1488, 0.5065], ["Br", "4e", 0.4253, 0.5153, 0.2749]], "relaxed_in": "r²SCAN+rVV10", "starting_structure": "a measured one from the Crystallography Open Database"}, "values": {"sites": {"C1": {"Vzz_1e21_V_per_m2": 2.43, "asymmetry": 0.5}, "C2": {"Vzz_1e21_V_per_m2": 2.58, "asymmetry": 0.47}, "C3": {"Vzz_1e21_V_per_m2": -1.02, "asymmetry": 0.29}, "C4": {"Vzz_1e21_V_per_m2": -1.06, "asymmetry": 0.75}, "C5": {"Vzz_1e21_V_per_m2": 3.02, "asymmetry": 0.41}, "C6": {"Vzz_1e21_V_per_m2": 2.96, "asymmetry": 0.42}, "H1": {"Vzz_1e21_V_per_m2": 2.69, "asymmetry": 0.03, "isotope": "2H", "quadrupole_coupling_size_MHz": 0.186, "highest_NQR_line_MHz": 0.141}, "H2": {"Vzz_1e21_V_per_m2": 2.69, "asymmetry": 0.04, "isotope": "2H", "quadrupole_coupling_size_MHz": 0.186, "highest_NQR_line_MHz": 0.141}, "H3": {"Vzz_1e21_V_per_m2": 2.66, "asymmetry": 0.04, "isotope": "2H", "quadrupole_coupling_size_MHz": 0.184, "highest_NQR_line_MHz": 0.14}, "H4": {"Vzz_1e21_V_per_m2": 2.71, "asymmetry": 0.03, "isotope": "2H", "quadrupole_coupling_size_MHz": 0.187, "highest_NQR_line_MHz": 0.142}, "S1": {"Vzz_1e21_V_per_m2": -24.9, "asymmetry": 0.7, "isotope": "33S", "quadrupole_coupling_size_MHz": 41.7, "highest_NQR_line_MHz": 22.5}, "S2": {"Vzz_1e21_V_per_m2": -24.2, "asymmetry": 0.72, "isotope": "33S", "quadrupole_coupling_size_MHz": 40.6, "highest_NQR_line_MHz": 22.0}, "S3": {"Vzz_1e21_V_per_m2": 18.4, "asymmetry": 0.75, "isotope": "33S", "quadrupole_coupling_size_MHz": 30.9, "highest_NQR_line_MHz": 16.8}, "Br1": {"Vzz_1e21_V_per_m2": 79.6, "asymmetry": 0.04, "Vzz_axis": "towards a neighbouring C", "isotope": "79Br", "quadrupole_coupling_size_MHz": 594, "highest_NQR_line_MHz": 297}, "Br2": {"Vzz_1e21_V_per_m2": 79.8, "asymmetry": 0.05, "Vzz_axis": "towards a neighbouring C", "isotope": "79Br", "quadrupole_coupling_size_MHz": 596, "highest_NQR_line_MHz": 298}}}, "ground_state": {"method": "r²SCAN+rVV10", "program": "dft", "energy_above_hull_meV_per_atom": 226, "magnetic_order": "none"}, "notes_on_the_results": {"notes": ["By Löwdin's projections, Br1's p orbital along the axis of Vzz holds 1.16 electrons, and the two across it 1.93 each on average; Br2's p orbital along the axis of Vzz holds 1.16 electrons, and the two across it 1.93 each on average. These counts move charge from anions to cations, so they compare only between sites with like neighbours, and to about 0.03 electron. In our tests such counts followed large changes of a gradient, but not always those of about 10%."]}, "run_times": {"this_property": ["r²SCAN+rVV10 single point with electric field gradients (60 atoms, 48 k-points): 46 s on 16 vCPUs (Intel Xeon).", "r²SCAN+rVV10 single point (60 atoms, 48 k-points): 64 s on 16 vCPUs (Intel Xeon).", "Together these used 29 vCPU-minutes."]}}